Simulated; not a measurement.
{"series": "Core levels of the products of the adsorption of butyl compounds, BuX, on hydroxylated monoclinic ZrO₂(-111), with 4.5 bridging OH per nm²", "what_changes": "the head group X", "about": "These values are gathered from the members' own records, and the series may have further members that aren't given here. A pair of members is compared in the methods that have both. The methods disagree on it if two put it in opposite orders, each by more than any stated margin, and it's otherwise too close to tell if one is within that margin. Signs are counted likewise. A percentage is null where the mean size is within the margin. Agreement between methods doesn't show that they're right.", "quantities": [{"quantity": "shift of the named atom's line from the free molecule's, in eV", "methods_and_checks": ["Plane-wave PAW DFT in VASP 6.6.1, as the difference of total energies with and without a core hole, corrected on a surface for the hole's periodic images. Each functional takes the same structure, which r²SCAN+rVV10 in our DFT code relaxed, mostly from a learned potential's proposal. Each element's binding energies are tied to one measured line, so the functionals' agreement on their size shows little, and it's their changes between members that test them. The runs have a frozen core, and on our test molecules r²SCAN's 2p shifts of Al, Si, P and S were on average 6 to 7% larger than all-electron PySCF's, by up to 0.6 eV, and some metals' were off by as large a share or more. A small shift whose initial- and final-state parts nearly cancel can be off by a larger one. A member with unlike atoms of an element gives the sort that its note names. Unless the quantity names an element, that atom can be of another element from one member to the next, as the one that binds comes first. Outside metals each face has its own zero, its vacuum level, so a change of binding energy between faces includes that of their potentials, and spectra wouldn't show it as it stands. Members can differ in their site and coverage, and their own records have the known errors."], "members": [{"member": "BuSH", "note": "2p3/2 of S in C4H9S, bonded to C, and to Zr of the surface; counted from free BuSH's S bonded to H and C; its sort is unchecked against measurements", "r²SCAN": -3.21, "HSE06": -3.22, "PBEsol": -3.09}, {"member": "BuPO3H2", "note": "2p3/2 of P in C4H10O3P, bonded to 3 O and C; counted from free BuPO3H2's P bonded to 3 O and C; its sort is unchecked against measurements", "r²SCAN": -1.44, "HSE06": -1.45, "PBEsol": -1.47}], "agreement": {"margin": 0.1, "all methods": {"on_each_member's_sign": {"agree": 2, "disagree": 0}, "on_each_pair's_order": {"agree": 1, "disagree": 0}}, "HSE06 against r²SCAN": {"on_each_member's_sign": {"agree": 2, "disagree": 0}, "on_each_pair's_order": {"agree": 1, "disagree": 0}, "mean_difference": -0.01, "mean_absolute_difference_as_percent_of_the_mean_size": 0.4, "mean_absolute_difference_in_changes_between_members_as_percent_of_their_mean_size": 0.0}, "PBEsol against r²SCAN": {"on_each_member's_sign": {"agree": 2, "disagree": 0}, "on_each_pair's_order": {"agree": 1, "disagree": 0}, "mean_difference": 0.045, "mean_absolute_difference_as_percent_of_the_mean_size": 3.2, "mean_absolute_difference_in_changes_between_members_as_percent_of_their_mean_size": 8.5}}}, {"quantity": "C 1s binding energy from the clean face's vacuum level, in eV", "methods_and_checks": ["Plane-wave PAW DFT in VASP 6.6.1, as the difference of total energies with and without a core hole, corrected on a surface for the hole's periodic images. Each functional takes the same structure, which r²SCAN+rVV10 in our DFT code relaxed, mostly from a learned potential's proposal. Each element's binding energies are tied to one measured line, so the functionals' agreement on their size shows little, and it's their changes between members that test them. The runs have a frozen core, and on our test molecules r²SCAN's 2p shifts of Al, Si, P and S were on average 6 to 7% larger than all-electron PySCF's, by up to 0.6 eV, and some metals' were off by as large a share or more. A small shift whose initial- and final-state parts nearly cancel can be off by a larger one. A member with unlike atoms of an element gives the sort that its note names. Unless the quantity names an element, that atom can be of another element from one member to the next, as the one that binds comes first. Outside metals each face has its own zero, its vacuum level, so a change of binding energy between faces includes that of their potentials, and spectra wouldn't show it as it stands. Members can differ in their site and coverage, and their own records have the known errors."], "members": [{"member": "BuSH", "note": "1s of C in C4H9S, bonded to 2 H, C and S; its sort is unchecked against measurements", "r²SCAN": 289.35, "HSE06": 289.37, "PBEsol": 289.39}, {"member": "BuPO3H2", "note": "1s of C in C4H10O3P, bonded to 2 H, C and P; its sort is unchecked against measurements", "r²SCAN": 289.84, "HSE06": 289.91, "PBEsol": 289.88}], "agreement": {"margin": 0.1, "all methods": {"on_each_member's_sign": {"agree": 2, "disagree": 0}, "on_each_pair's_order": {"agree": 1, "disagree": 0}}, "HSE06 against r²SCAN": {"on_each_member's_sign": {"agree": 2, "disagree": 0}, "on_each_pair's_order": {"agree": 1, "disagree": 0}, "mean_difference": 0.045, "mean_absolute_difference_as_percent_of_the_mean_size": 0.0, "mean_absolute_difference_in_changes_between_members_as_percent_of_their_mean_size": 10.2}, "PBEsol against r²SCAN": {"on_each_member's_sign": {"agree": 2, "disagree": 0}, "on_each_pair's_order": {"agree": 1, "disagree": 0}, "mean_difference": 0.04, "mean_absolute_difference_as_percent_of_the_mean_size": 0.0, "mean_absolute_difference_in_changes_between_members_as_percent_of_their_mean_size": 0.0}}}, {"quantity": "shift from the substrate's own line, of a surface atom that the species has changed, in eV", "methods_and_checks": ["Plane-wave PAW DFT in VASP 6.6.1, as the difference of total energies with and without a core hole, corrected on a surface for the hole's periodic images. Each functional takes the same structure, which r²SCAN+rVV10 in our DFT code relaxed, mostly from a learned potential's proposal. Each element's binding energies are tied to one measured line, so the functionals' agreement on their size shows little, and it's their changes between members that test them. The runs have a frozen core, and on our test molecules r²SCAN's 2p shifts of Al, Si, P and S were on average 6 to 7% larger than all-electron PySCF's, by up to 0.6 eV, and some metals' were off by as large a share or more. A small shift whose initial- and final-state parts nearly cancel can be off by a larger one. A member with unlike atoms of an element gives the sort that its note names. Unless the quantity names an element, that atom can be of another element from one member to the next, as the one that binds comes first. Outside metals each face has its own zero, its vacuum level, so a change of binding energy between faces includes that of their potentials, and spectra wouldn't show it as it stands. Members can differ in their site and coverage, and their own records have the known errors."], "members": [{"member": "BuSH", "note": "3d5/2 of surface Zr bonded to 6 O, and to S of the species; its sort is unchecked against measurements", "r²SCAN": -0.07, "HSE06": -0.07, "PBEsol": -0.07}, {"member": "BuPO3H2", "note": "3d5/2 of surface Zr bonded to 6 O, and to O of the species; the mean of 1 at -0.23 and 1 at 0.11 in r²SCAN; its sort is unchecked against measurements", "r²SCAN": -0.06, "HSE06": -0.06, "PBEsol": -0.06}], "agreement": {"margin": 0.1, "all methods": {"on_each_member's_sign": {"agree": 0, "disagree": 0, "too_close_to_tell": 2}, "on_each_pair's_order": {"agree": 0, "disagree": 0, "too_close_to_tell": 1}}, "HSE06 against r²SCAN": {"on_each_member's_sign": {"agree": 0, "disagree": 0, "too_close_to_tell": 2}, "on_each_pair's_order": {"agree": 0, "disagree": 0, "too_close_to_tell": 1}, "mean_difference": 0.0, "mean_absolute_difference_as_percent_of_the_mean_size": null, "mean_absolute_difference_in_changes_between_members_as_percent_of_their_mean_size": null}, "PBEsol against r²SCAN": {"on_each_member's_sign": {"agree": 0, "disagree": 0, "too_close_to_tell": 2}, "on_each_pair's_order": {"agree": 0, "disagree": 0, "too_close_to_tell": 1}, "mean_difference": 0.0, "mean_absolute_difference_as_percent_of_the_mean_size": null, "mean_absolute_difference_in_changes_between_members_as_percent_of_their_mean_size": null}}}]}